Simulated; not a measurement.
{"formula": "Rb2Cd2InCl7", "space_group": "I4/mmm", "property": "Bader charges", "method": {"name": "r²SCAN+rVV10, with Bader's analysis of the density", "program": "our DFT code", "known_error": "In our tests on over 100 crystals, our DFT code's and VASP's mean charges of an element differed by 0.01 e in the median, and by about 0.3 e at most, in perchlorates, where our DFT code's match a calculation with all the electrons."}, "notes": ["Sites are numbered by element in the order of the structure's list, and are given only where an element's atoms differ by 0.05 e or more.", "A Bader charge is not an oxidation state: in a salt it's usually smaller, and in an alloy it also counts how the atoms share the space.", "Our own script averages the atoms' charges, and gives any maximum of the density on a bond between two like atoms of a non-metal or metalloid to those atoms.", "The remaining notes are on the crystal's structure and ground state.", "The gap of a halide in r²SCAN+rVV10 is typically 25 to 35% too narrow, by our tests."], "values": {"mean_charges_e": {"Rb": 0.88, "Cd": 1.23, "In": 0.85, "Cl": -0.72}, "charges_of_unlike_sites_e": {"Cl1": -0.7, "Cl2": -0.76, "Cl3": -0.71}, "mean_basin_volumes_Å3": {"Rb": 29.1, "Cd": 15.0, "In": 32.1, "Cl": 31.6}}, "structure": {"cell": {"a": 5.165, "c": 26.176}, "sites": [["Rb", "4e", 0, 0, 0.1794], ["Cd", "4e", 0, 0, 0.4], ["In", "2a", 0, 0, 0], ["Cl", "2b", 0, 0, 0.5], ["Cl", "4e", 0, 0, 0.3023], ["Cl", "8g", 0, 0.5, 0.094]], "relaxed_in": "r²SCAN+rVV10", "starting_structure": "a calculated one from the Alexandria database"}, "ground_state": {"method": "r²SCAN+rVV10", "program": "our DFT code", "energy_above_hull_meV_per_atom": 46, "magnetic_order": "none"}, "notes_on_the_results": {"notes": ["The basins leave out 2% of the cell, where the density is under 0.001 electrons per bohr³."]}, "run_times": {"this_property": ["Our DFT code, r²SCAN+rVV10 single point with Bader charges (12 atoms, 100 k-points): 35 s on 4 vCPUs (Intel Xeon)."]}}